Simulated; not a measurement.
{"formula": "Ti2Co2RhIrSi2", "space_group": "P-4m2", "property": "Bader charges", "method": {"name": "r²SCAN, with Bader's analysis of the density", "program": "our DFT code", "known_error": "In our tests on over 100 crystals, our DFT code's and VASP's mean charges of an element differed by 0.01 e in the median, and by about 0.3 e at most, in perchlorates, where our DFT code's match a calculation with all the electrons."}, "notes": ["A Bader charge is not an oxidation state: in a salt it's usually smaller, and in an alloy it also counts how the atoms share the space.", "Our own script averages the atoms' charges, and gives any maximum of the density on a bond between two like atoms of a non-metal or metalloid to those atoms.", "Electrons between the atoms, as in an electride, count as an atom's unless the density has a maximum there.", "The values leave out spin–orbit coupling.", "The remaining notes are on the crystal's structure and ground state.", "r²SCAN puts the magnetic metals Cr, Fe and Co too low in energy beside many of their compounds, so one that has been made can seem unstable, most of all where that element is among its competing phases.", "The ground state's two gaps alone don't show whether spin–orbit coupling has inverted the bands.", "r²SCAN can give a metal moments that are too large, or that the real one lacks, and can choose the wrong order."], "values": {"mean_charges_e": {"Ti": 1.46, "Co": -0.11, "Rh": -1.26, "Ir": -1.74, "Si": 0.16}, "mean_basin_volumes_Å3": {"Ti": 8.7, "Co": 11.7, "Rh": 17.5, "Ir": 20.0, "Si": 12.6}}, "structure": {"cell": {"a": 4.186, "c": 5.919}, "sites": [["Ti", "2g", 0, 0.5, 0.2482], ["Co", "1a", 0, 0, 0], ["Co", "1c", 0.5, 0.5, 0.5], ["Rh", "1b", 0.5, 0.5, 0], ["Ir", "1d", 0, 0, 0.5], ["Si", "2g", 0, 0.5, 0.7509]], "relaxed_in": "r²SCAN", "starting_structure": "a calculated one from the Open Quantum Materials Database"}, "ground_state": {"method": "r²SCAN", "program": "our DFT code", "energy_above_hull_meV_per_atom": 44, "magnetic_order": "ferromagnetic"}, "run_times": {"this_property": ["Our DFT code, r²SCAN single point with Bader charges (8 atoms, 864 k-points, spin-polarised): 3.0 min on 4 vCPUs (Intel Xeon)."]}}